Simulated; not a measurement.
{"material": "amorphous SiO₂/largely crystalline HfO₂ with an oxide layer of 50% Ba and 50% W", "family": "dipole layers between amorphous silica and largely crystalline hafnia", "design": {"dopant": "Ba", "codopant": "W", "share": 50}, "added_cations_1e14_per_cm2": {"Ba": 3.63, "W": 3.63}, "method": "Learned potentials made this structure. NEP89 quenched the two films, and PET-MAD relaxed them, and then, with every mass set to 25 u, melted the middle of the stack at 5000 K, held it at 3200 K for 4.5 ps, cooled it to 1400 K in 9 ps and then to 100 K, and relaxed it. r²SCAN at 500 eV (PAW, Γ point, dipole correction) then relaxed it for up to 12 steps, towards 0.12 eV/Å. Atoms tagged 0 stayed where the potentials put them, and those tagged 2 moved as one body. The undoped stacks' and crystalline oxides' values were calculated beforehand in the DFT code, with the same PAW files. A threshold shift is the vacuum step of a blank, which is the same stack with a layer of HfO₂, less this stack's.", "check_against_measurements": "This method missed its check: for six elements, differences between mean shifts were 0.32 V off, where 0.25 was allowed and predicting no change gives 0.44. That supports a large change's direction, and not its size. The other quantities are unchecked. No measured shift was compared for Ba. No measured shift was compared for W.", "limits": "There is no silicon channel, gate metal or fixed charge, and the layer was put at the interface by hand. The potentials have no explicit long-range electrostatics. PET-MAD's energies favour large dipoles more than r²SCAN's do, so it probably exaggerates differences between layers. The slab's free faces can set its gap. The melt's height is fixed by an assumed volume for each oxide, which the added thickness mostly repeats.", "note": "This is one small glass. Its step scatters from glass to glass by 0.6 to 1.2 V, depending on the layer, so only the mean of many is a prediction. A state's shares are as the DFT code divides it among the atoms, and another division would give other shares.", "zero_of_the_shifts": "The blank only adds HfO₂ to HfO₂, which should shift nothing, yet its vacuum step lies 0.26 ± 0.05 V from that of the stack with no layer, for an unknown cause. So the zero of these shifts is unsure by about that much, and those from the blank were mostly more negative than the measured ones.", "threshold_shift_of_all_cells_V": {"mean": -0.804, "standard_error": 0.086, "cells": 128, "mean_from_the_stack_with_no_layer": -0.54}, "r2SCAN": {"vacuum_step_hafnia_less_silica_eV": -0.541, "slab_gap_eV": 3.454, "highest_filled_state_shares": {"O": 0.95, "Si": 0.0, "Hf": 0.05, "Ba": 0.0, "W": 0.0}, "lowest_empty_state_shares": {"O": 0.39, "Si": 0.0, "Hf": 0.05, "Ba": 0.03, "W": 0.52}, "threshold_shift_V": -1.103, "largest_force_left_eV_per_angstrom": 0.407, "dopants": {"Ba": {"effective_coordination_number": 5.93, "oxygen_bond_angstrom": 2.737, "share_of_its_oxygens_on_Si": 0.23, "share_of_its_oxygens_on_Hf": 0.45}, "W": {"effective_coordination_number": 4.32, "oxygen_bond_angstrom": 1.808, "share_of_its_oxygens_on_Si": 0.0, "share_of_its_oxygens_on_Hf": 0.61}}, "Si_O_Si_bridges": 47, "oxygens_on_one_Si": 2, "O_O_bonds": 0}, "structure_from_the_learned_potentials": {"cell_angstrom": [10.5, 10.5, 30.0], "elements": "O Si Si O O Si Si O O Si O O Si O O O O O Si O O O O O O O O O Si O O Si O O O Si Si O O O Si O O O Si O O Si O O Si Si Si O Si O O O O Si O O Si Si Si O Si Si O O O O O O Hf O Hf Hf O O O O Hf Hf O Hf O O O O O O Hf Hf O O Hf Hf O O Hf O O Hf Hf O O O O Hf Hf O O Hf O O Hf O O O O O Hf O O Hf O Hf O Hf O O O O Hf O O O Hf O O O O Hf Ba O O O W O O O O O O O O Ba O O Ba W W Ba O O O W", "tags": "011101000001011010001111010101010000000011110111101000111001010111011001112211222121221112221211221122122221111211211122121212111222221211221121111111111111111111111111", "positions_angstrom": [[0.079, 10.281, 7.544], [7.886, 3.252, 11.715], [7.034, 5.655, 10.454], [0.897, 3.651, 9.693], [1.404, 2.57, 7.34], [6.513, 3.17, 8.992], [5.028, 10.358, 6.908], [2.867, 2.865, 5.23], [10.083, 4.404, 7.564], [9.795, 4.608, 5.952], [2.537, 8.238, 8.313], [7.505, 2.659, 10.196], [1.362, 2.436, 5.719], [8.845, 8.464, 11.546], [4.056, 0.273, 10.602], [9.0, 10.304, 5.385], [7.449, 7.088, 9.86], [5.268, 10.115, 8.488], [1.043, 3.939, 8.14], [8.203, 4.44, 5.601], [8.571, 9.219, 9.041], [5.699, 6.013, 11.391], [0.948, 2.098, 11.76], [0.566, 8.877, 10.032], [4.459, 1.349, 6.605], [0.011, 10.251, 12.193], [0.972, 0.906, 5.328], [4.487, 8.137, 10.176], [0.024, 10.211, 5.907], [1.423, 4.768, 11.968], [4.045, 9.175, 6.376], [4.398, 1.884, 10.794], [6.815, 3.069, 7.384], [0.403, 8.743, 5.386], [2.076, 5.134, 7.745], [9.358, 0.05, 8.596], [3.682, 5.298, 7.967], [0.218, 3.483, 5.192], [10.279, 6.094, 5.503], [7.656, 1.917, 5.266], [4.348, 6.626, 10.696], [0.722, 7.512, 12.278], [8.196, 4.85, 11.247], [3.164, 2.99, 10.897], [0.621, 7.326, 6.126], [3.912, 5.574, 9.548], [5.092, 1.978, 12.2], [5.05, 9.646, 10.004], [6.54, 9.529, 10.725], [2.228, 7.192, 5.915], [10.444, 8.759, 11.546], [4.264, 2.882, 6.076], [7.805, 0.562, 6.13], [8.265, 0.832, 7.675], [10.167, 1.179, 11.454], [5.154, 2.381, 9.424], [6.476, 4.787, 9.214], [6.435, 10.212, 6.126], [4.238, 3.925, 7.334], [1.601, 6.337, 11.548], [4.31, 6.599, 7.214], [1.294, 6.483, 9.964], [3.308, 7.849, 6.924], [1.62, 3.383, 11.094], [1.134, 7.773, 8.974], [9.857, 0.898, 9.884], [7.058, 3.302, 5.814], [7.813, 8.587, 10.299], [3.194, 6.589, 11.85], [5.545, 3.432, 5.197], [0.199, 7.421, 7.71], [8.948, 2.016, 12.123], [4.558, 7.646, 21.112], [7.222, 6.756, 20.681], [4.299, 3.727, 23.282], [0.417, 3.73, 24.757], [6.399, 8.519, 20.727], [10.221, 3.962, 19.048], [5.714, 5.482, 22.799], [3.184, 5.477, 22.994], [2.858, 0.226, 24.805], [7.783, 8.673, 18.9], [6.962, 1.976, 24.383], [1.105, 6.027, 20.77], [8.436, 5.477, 22.995], [6.963, 8.975, 24.383], [7.061, 3.419, 13.056], [8.265, 1.104, 18.381], [5.625, 6.225, 15.011], [8.108, 7.225, 24.806], [5.668, 3.73, 24.754], [5.711, 1.98, 22.797], [3.431, 9.07, 20.16], [1.714, 8.974, 24.384], [5.322, 2.888, 15.372], [9.553, 0.153, 21.236], [1.713, 5.476, 24.385], [4.3, 7.227, 23.284], [10.243, 9.088, 18.843], [9.353, 3.822, 20.94], [1.713, 1.976, 24.383], [0.417, 0.23, 24.756], [0.507, 3.187, 17.199], [9.55, 3.727, 23.283], [9.549, 7.228, 23.283], [0.416, 7.231, 24.759], [0.462, 1.98, 22.799], [1.608, 4.032, 20.418], [9.95, 7.199, 21.194], [7.228, 4.864, 20.109], [3.722, 4.255, 19.352], [3.186, 8.976, 22.995], [6.962, 2.885, 20.599], [1.63, 1.923, 20.849], [8.108, 0.225, 24.805], [2.808, 6.004, 19.039], [6.725, 10.296, 18.068], [4.434, 3.642, 21.19], [2.858, 7.224, 24.807], [3.185, 1.978, 22.994], [3.306, 0.933, 16.284], [8.435, 8.977, 22.994], [1.994, 7.163, 17.538], [2.859, 3.726, 24.808], [2.577, 8.877, 18.348], [9.549, 0.228, 23.281], [4.286, 0.148, 21.242], [8.475, 1.569, 20.244], [1.76, 10.419, 20.573], [4.298, 0.227, 23.282], [5.666, 0.231, 24.755], [0.464, 5.481, 22.8], [8.435, 1.978, 22.993], [5.666, 7.23, 24.758], [0.211, 9.051, 20.719], [0.463, 8.98, 22.799], [1.807, 5.571, 16.144], [1.909, 7.809, 20.793], [6.964, 5.476, 24.384], [5.714, 8.98, 22.8], [8.364, 4.321, 18.523], [6.886, 0.255, 20.491], [8.109, 3.726, 24.807], [5.237, 1.784, 20.576], [6.597, 0.719, 13.759], [3.806, 3.382, 17.518], [0.284, 7.929, 16.782], [9.944, 4.456, 14.863], [9.054, 8.247, 17.524], [2.025, 3.191, 14.599], [5.155, 8.935, 14.078], [3.222, 2.103, 19.729], [5.595, 4.841, 19.051], [0.27, 5.893, 18.942], [5.999, 8.551, 16.748], [3.323, 7.678, 16.043], [6.086, 0.676, 16.327], [4.46, 4.225, 13.391], [8.353, 6.725, 16.997], [8.511, 9.581, 16.504], [7.496, 4.566, 15.977], [0.961, 4.088, 15.659], [4.669, 1.917, 16.754], [0.994, 0.388, 17.44], [5.423, 1.488, 18.518], [0.121, 1.95, 19.557], [5.255, 9.21, 19.191], [5.03, 7.857, 15.464]]}, "structure_after_r2SCAN": {"cell_angstrom": [10.5, 10.5, 30.0], "elements": "O Si Si O O Si Si O O Si O O Si O O O O O Si O O O O O O O O O Si O O Si O O O Si Si O O O Si O O O Si O O Si O O Si Si Si O Si O O O O Si O O Si Si Si O Si Si O O O O O O Hf O Hf Hf O O O O Hf Hf O Hf O O O O O O Hf Hf O O Hf Hf O O Hf O O Hf Hf O O O O Hf Hf O O Hf O O Hf O O O O O Hf O O Hf O Hf O Hf O O O O Hf O O O Hf O O O O Hf Ba O O O W O O O O O O O O Ba O O Ba W W Ba O O O W", "tags": "011101000001011010001111010101010000000011110111101000111001010111011001112211222121221112221211221122122221111211211122121212111222221211221121111111111111111111111111", "positions_angstrom": [[0.079, 10.281, 7.544], [8.056, 3.291, 11.593], [7.067, 5.673, 10.433], [0.954, 3.634, 9.692], [1.404, 2.57, 7.34], [6.568, 3.174, 8.99], [5.028, 10.358, 6.908], [2.867, 2.865, 5.23], [10.083, 4.404, 7.564], [9.795, 4.608, 5.952], [2.537, 8.238, 8.313], [7.657, 2.669, 10.1], [1.362, 2.436, 5.719], [8.851, 8.485, 11.544], [4.078, 0.299, 10.61], [9.0, 10.304, 5.385], [7.44, 7.117, 9.838], [5.268, 10.115, 8.488], [1.043, 3.939, 8.14], [8.203, 4.44, 5.601], [8.575, 9.224, 9.038], [5.733, 6.002, 11.376], [1.156, 2.006, 11.67], [0.562, 8.857, 10.026], [4.459, 1.349, 6.605], [0.056, 10.245, 12.173], [0.972, 0.906, 5.328], [4.51, 8.144, 10.189], [0.024, 10.211, 5.907], [1.437, 4.751, 11.952], [4.045, 9.175, 6.376], [4.462, 1.905, 10.824], [6.815, 3.069, 7.384], [0.403, 8.743, 5.386], [2.076, 5.134, 7.745], [9.358, 0.05, 8.596], [3.682, 5.298, 7.967], [0.218, 3.483, 5.192], [10.279, 6.094, 5.503], [7.656, 1.917, 5.266], [4.372, 6.624, 10.703], [0.733, 7.497, 12.274], [8.296, 4.901, 11.151], [3.283, 3.065, 10.869], [0.621, 7.326, 6.126], [3.933, 5.588, 9.537], [5.172, 1.966, 12.214], [5.056, 9.661, 10.013], [6.557, 9.562, 10.714], [2.228, 7.192, 5.915], [10.46, 8.744, 11.546], [4.264, 2.882, 6.076], [7.805, 0.562, 6.13], [8.265, 0.832, 7.675], [10.317, 1.174, 11.398], [5.246, 2.362, 9.45], [6.505, 4.788, 9.206], [6.435, 10.212, 6.126], [4.238, 3.925, 7.334], [1.624, 6.32, 11.552], [4.31, 6.599, 7.214], [1.318, 6.472, 9.964], [3.308, 7.849, 6.924], [1.73, 3.384, 11.084], [1.141, 7.755, 8.978], [9.928, 0.883, 9.851], [7.058, 3.302, 5.814], [7.817, 8.602, 10.3], [3.213, 6.59, 11.845], [5.545, 3.432, 5.197], [0.199, 7.421, 7.71], [9.158, 2.11, 12.026], [5.678, 7.394, 20.951], [8.25, 6.5, 20.524], [5.515, 3.442, 23.143], [1.633, 3.445, 24.617], [7.469, 8.284, 20.53], [11.125, 3.782, 18.966], [6.93, 5.197, 22.66], [4.401, 5.192, 22.855], [4.075, -0.059, 24.665], [8.764, 8.415, 18.715], [8.178, 1.691, 24.243], [2.242, 5.769, 20.618], [9.652, 5.192, 22.855], [8.179, 8.691, 24.243], [7.209, 3.382, 12.907], [9.284, 0.882, 18.178], [6.58, 6.029, 14.859], [9.324, 6.941, 24.667], [6.884, 3.445, 24.615], [6.928, 1.695, 22.658], [4.519, 8.821, 19.989], [2.93, 8.69, 24.244], [5.96, 2.665, 15.301], [10.802, -0.037, 21.083], [2.929, 5.191, 24.245], [5.516, 6.942, 23.144], [11.204, 8.85, 18.744], [10.728, 3.244, 20.932], [2.929, 1.691, 24.243], [1.634, -0.055, 24.616], [1.063, 3.099, 16.98], [10.766, 3.442, 23.143], [10.766, 6.944, 23.143], [1.633, 6.947, 24.619], [1.679, 1.696, 22.659], [2.728, 3.782, 20.247], [11.104, 6.938, 21.055], [7.74, 4.617, 20.165], [4.678, 3.924, 19.214], [4.402, 8.691, 22.855], [8.13, 2.573, 20.446], [2.521, 1.681, 20.667], [9.325, -0.059, 24.666], [3.854, 5.73, 18.912], [7.763, 10.07, 17.853], [5.857, 3.582, 20.926], [4.074, 6.939, 24.668], [4.401, 1.694, 22.854], [4.236, 0.496, 16.161], [9.651, 8.693, 22.855], [2.939, 6.855, 17.45], [4.075, 3.441, 24.668], [3.511, 8.562, 18.24], [10.765, -0.057, 23.142], [5.507, -0.193, 21.107], [9.608, 1.285, 20.061], [2.904, 10.182, 20.413], [5.514, -0.057, 23.142], [6.883, -0.054, 24.616], [1.68, 5.197, 22.66], [9.651, 1.693, 22.853], [6.883, 6.945, 24.618], [1.371, 8.79, 20.562], [1.68, 8.695, 22.659], [2.634, 5.326, 15.906], [3.052, 7.537, 20.679], [8.18, 5.191, 24.244], [6.93, 8.695, 22.66], [9.247, 4.184, 18.755], [8.026, -0.029, 20.316], [9.325, 3.441, 24.667], [6.381, 1.486, 20.459], [6.929, 0.672, 13.506], [4.516, 2.927, 17.487], [1.286, 7.733, 16.644], [10.489, 4.516, 14.765], [10.064, 7.999, 17.378], [2.4, 2.969, 14.34], [5.872, 8.689, 13.887], [4.351, 1.891, 19.902], [6.509, 4.628, 18.648], [1.338, 5.663, 18.782], [7.008, 8.401, 16.495], [4.321, 7.323, 15.987], [7.029, 0.512, 16.149], [4.852, 4.203, 13.562], [9.38, 6.474, 16.85], [9.527, 9.348, 16.361], [8.148, 4.351, 16.296], [1.506, 3.993, 15.459], [5.51, 1.576, 16.666], [1.785, 0.142, 17.13], [6.404, 1.216, 18.39], [1.211, 1.693, 19.175], [6.298, 8.976, 18.983], [5.961, 7.643, 15.307]]}, "run_times": ["melt and quench of 2 cells with the learned potential PET-MAD, 64 runs (168 atoms): 2,217 to 6,016 s each on 4 vCPUs (AMD EPYC, Intel Xeon).", "r²SCAN relaxation, 128 runs (168 atoms): 144 to 1,282 s each on 16 vCPUs (AMD EPYC, Intel Xeon).", "HSE06 single point, 4 runs (168 atoms): 447 to 1,241 s each on 16 vCPUs (AMD EPYC, Intel Xeon)."]}